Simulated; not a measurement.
{"formula": "C13H9BrOS", "space_group": "P2_1", "property": "refractive index and optical absorption", "method": {"name": "r²SCAN+rVV10 by independent particles, moved to HSE06's gap, without excitons, local fields, phonons or spin–orbit coupling", "program": "dft", "known_error": "In our tests on three crystals of molecules or rare-gas atoms the refractive index was 6 to 9% too high, partly because their relaxed cells are denser than the measured ones."}, "notes": ["Local fields, which are strong in a molecule or a molecular ion, would lower the index most along its bonds, and can halve the birefringence, though they hardly changed a carbonate's.", "The onsets rest on HSE06's gap, which is too narrow in such crystals, and leave out excitons, which lower a real edge and so take back much of that error, or reverse it. In our two tests, that gap lay 0.3 and 0.4 eV above the measured edge of absorption.", "Coordinates of k are in the reciprocal axes of the conventional cell.", "The remaining notes are on the crystal's structure and ground state.", "In a crystal of molecules, the gap in r²SCAN+rVV10 was typically 35 to 45% narrower than by G₀W₀ in our tests."], "values": {"refractive_index_at_long_wavelengths": 1.96, "electronic_permittivity": 3.83, "refractive_index_at_589_nm": 2.1, "refractive_index_at_589_nm_by_polarisation": {"at 31° from a": 2.03, "at 35° from c": 2.12, "along b": 2.13}, "birefringence_at_long_wavelengths": 0.02, "birefringence_at_589_nm": 0.104, "abbe_number": 7.2, "onset_of_direct_absorption_at_1_per_μm_eV": 3.25, "onset_above_band_gap_eV": 0.33, "onset_of_direct_absorption_at_10_per_μm_eV": 3.25, "direct_absorption_at_589_nm_per_μm": 0, "efficiency_of_an_ideal_solar_cell_0.5_μm_thick_by_direct_absorption_percent": 2.2}, "structure": {"cell": {"a": 5.863, "b": 4.908, "c": 19.286, "beta": 94.36}, "sites": [["C", "2a", -0.0044, -0.0306, 0.0844], ["C", "2a", 0.0098, 0.0417, 0.378], ["C", "2a", 0.0519, 0.2768, 0.1832], ["C", "2a", 0.1268, 0.1602, 0.1224], ["C", "2a", 0.1604, 0.6946, 0.7949], ["C", "2a", 0.1418, 0.6295, 0.2745], ["C", "2a", 0.2124, 0.3923, 0.8918], ["C", "2a", 0.2001, 0.467, 0.2224], ["C", "2a", 0.2332, 1, 0.3626], ["C", "2a", 0.2919, 0.5013, 0.8317], ["C", "2a", 0.2806, 0.3569, 0.4418], ["C", "2a", 0.3133, 0.7994, 0.313], ["C", "2a", 0.3864, 0.1832, 0.3996], ["H", "2a", -0.0336, 0.6396, 0.2885], ["H", "2a", 0.0553, 0.8812, 0.0376], ["H", "2a", 0.1437, 0.4362, 0.642], ["H", "2a", 0.2219, 0.7775, 0.7476], ["H", "2a", 0.2904, 0.2213, 0.1048], ["H", "2a", 0.3547, 0.5183, 0.4742], ["H", "2a", 0.3765, 0.4761, 0.2085], ["H", "2a", 0.4515, 0.4328, 0.8131], ["H", "2a", 0.4331, 0.6889, 0.6077], ["O", "2a", 0.48, 0.2805, 0.6949], ["S", "2a", -0.0094, 0.3008, 0.4361], ["Br", "2a", 0.3903, 0.1263, 0.9428]], "relaxed_in": "r²SCAN+rVV10", "starting_structure": "a measured one from the Crystallography Open Database"}, "ground_state": {"method": "r²SCAN+rVV10", "program": "dft", "energy_above_hull_meV_per_atom": 230, "magnetic_order": "none"}, "notes_on_the_results": {"notes": ["Every transition is moved up by 0.67 eV, which makes the least direct gap 3.25 eV, as in HSE06. The band gap in HSE06 is 2.93 eV, and without phonons nothing is absorbed between the two.", "The transition across r²SCAN+rVV10's least direct gap, at a point near k = (0.5, 0.43, −0.5), is weak: its Kane energy 2|p|²/m is 0.70 eV, as a mean over polarisations. The first transition at that point whose mean Kane energy is 1 eV or more lies 0.04 eV higher. But absorption is strong just above that gap, so the transition across the least direct gap doesn't describe the edge.", "Some polarisation reaches 1 per μm at 3.25 eV, and at 3.70 eV all of them do, a spread of 0.44 eV. The first polarisation lies at 31° from c and the last at 24° from a, 87° apart.", "Up to 10 eV, the mean ε₂, smoothed by 0.1 eV, has 8 peaks, of which the lowest in energy and the most prominent are 8.3 at 3.4 eV, 2.3 at 5.2 eV, 3.7 at 5.7 eV and 1.8 at 7.7 eV.", "Sunlight (AM1.5G) offers 2.3 mA/cm² above the band gap of 2.93 eV, of which a film 500 nm thick on a mirror, with no reflection at its front, absorbs 0.9 by direct transitions. With only the radiative loss of a perfect absorber with that gap, a film's efficiency would be 2.2%. With so indirect a gap a real film also absorbs with a phonon's help, as silicon does, and could be far more efficient.", "The remaining notes are on the crystal's structure and ground state.", "Its volume ends 7% smaller than in the measured structure from which it began. The calculation leaves out thermal and zero-point expansion."]}, "run_times": {"this_property": ["HSE06 single point with band energies (50 atoms, 18 k-points, bands at 8 k-points): 61 s on 16 vCPUs (AMD EPYC).", "r²SCAN+rVV10 single point with independent-particle optics (50 atoms, 32 k-points, 16-point k-mesh for the optics, 209 bands, k·p interpolation between the k-points): 35 s on 16 vCPUs (AMD EPYC).", "r²SCAN+rVV10 single point with independent-particle optics (50 atoms, 32 k-points, 1 k-point for the optics, 73 empty bands): 46 s on 16 vCPUs (AMD EPYC).", "Together these used 38 vCPU-minutes."]}}